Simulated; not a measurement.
{"subject": "Diffusion of Ag along the Σ13 (31-40)[0001] symmetric tilt boundary of Ru (hcp)", "series": ["Solutes and the host's own atoms diffusing along the Σ13 (31-40)[0001] symmetric tilt boundary of Ru (hcp), in which the moving element changes", "Diffusion of Ag along grain boundaries of Ru (hcp), in which the boundary changes", "Diffusion of Ag along the Σ13 (31-40)[0001] symmetric tilt boundary of metals, in which the host changes"], "method": "Plane-wave PAW r²SCAN, at a cutoff of 450 eV, with no spin–orbit coupling, zero-point energy, tunnelling or entropy. The periodic cell has 144 sites and one defect, 8.5 Å from its images. Its size is fixed, as are the atoms at its second boundary, 12.0 Å away. The perfect crystal's cell has 96 sites, and meshes that are about as dense. A learned potential proposed the defect's forms and the hops between them, some of several atoms at once, within about 4.5 Å of the boundary. An optimiser of ours then relaxed on r²SCAN's forces the forms that might be lowest, and the forms and saddles of the lowest routes, aiming at 0.03 eV/Å, on 5 k-points and with a Gaussian smearing of 0.25 eV. Those runs had no spin. It passed by those of the host's hops that the potential, corrected by the case's DFT results, put about 0.3 eV or more under their route's top. Hops in which atoms pass from site to site in a ring round the cell were left out. Each relaxed hop was traced from end to end, in steps that move no atom by more than about 1 Å, so a short one may have no points but its ends and its top. No frequencies were calculated. Each energy is a single point on 30 k-points, with a search for lower electronic states, extrapolated from a smearing of 0.15 eV. There the program solves a few k-points and interpolates to the rest, and the search's trials take a coarser mesh. The other methods are such single points on r²SCAN's deciding structures, on 30 k-points, scaled to their own volume of Ru: PBEsol (360 eV, lengths × 0.9954) and RPBE (360 eV, lengths × 1.0116). Lengths, charges and moments are r²SCAN's. A route is a chain of hops that carries Ag on without end, at least partly along the named direction, and its migration barrier is its highest point over that defect's lowest form. A guest and its vacancy or extra atom travel together, within about half the cell's width, so routes on which they part are left out. Each activation energy counts from the lowest state in its own cell, so where the boundary binds the mover it can have a higher one than the crystal and still carry more. An activation energy adds the cost of forming that defect from the lowest state of Ag in the same cell, with the host's atoms taken from or given to the perfect crystal.", "known_errors": "In random cases without a gap, a second search, twice as hard and on another potential, changed the easiest direction's value by 0.03 eV on average (2% of the mean value), and by over 0.1 eV in 4 of 32, and the other direction's by 0.02 eV on average (1% of the mean value), and by over 0.1 eV in 3 of 32. In tests, mostly of metals' grain boundaries, a new search in a cell of about twice the area changed the easiest direction's value by 0.15 eV on average (8% of the mean value), and by over 0.1 eV in 7 of 12, and the other direction's by 0.13 eV on average (6% of the mean value), and by over 0.1 eV in 3 of 11. One ordered boundary or interface at 0 K isn't a real one, which is more disordered and has many routes.", "lab_check": "This sort missed its lab check, of activation energies in metals. Differences between guests in one metal were off by 0.41 eV, or 148% of their measured size. Differences between metals' self-diffusion were off by 0.50 eV, or 54% of their measured size. Most guests' measurements are of the triple product, which includes segregation, and were compared with the route's top over the guest in the perfect crystal. The median of three of our higher-energy boundaries stood for a polycrystal. Each was taken in its easiest direction, though a real polycrystal needs the harder ones too.", "clean_boundary": {"method": "r²SCAN", "crystal": "hcp", "sigma": 13, "disorientation_deg": 27.8, "work_of_separation_J_m2": 5.06, "roomiest_hole_radius_A": 1.99, "roomiest_hole_radius_in_the_bulk_A": 1.89, "repeat_in_coincidence_cells": 1, "found_by": "A search of 13,219 trials on interatomic potentials, ranked by the learned PET-MAD, varied the grains' slide, the boundary's number of atoms and its repeat, at the crystal's composition. r²SCAN relaxed the lowest candidates, and this is the lowest of those that ended soundly, or the simplest that ties with it."}, "doubts": ["Some of these results are doubtful; see the notes after them."], "in_the_perfect_crystal": [{"defect": "Ag on a site", "searched": {"PET-MAD": {"starts": 5, "forms": 1}, "r²SCAN": {"forms": 1}}, "forms": [{"form": "A", "Ag": {"neighbours_A": {"Ru": [2.69, 2.7, 2.7, 2.7, 2.7, 2.7, 2.74, 2.74, 2.74, 2.74, 2.74, 2.74]}, "next_atom_beyond_those_A": 3.77, "Voronoi_volume_A3": 14.2, "from_the_nearest_Ru_site_A": 0.0, "Bader_charge_e": -0.12}, "over_the_lowest_form_eV": {"r²SCAN": 0.0}}], "lowest_form_over_the_lowest_state_of_Ag_here_eV": {"r²SCAN": 0.0, "PBEsol": 0.0, "RPBE": 0.0}}, {"defect": "Ag in place of Ru, with one Ru vacancy", "searched": {"PET-MAD": {"starts": 40, "forms": 11, "paths": 35}, "r²SCAN": {"forms": 4, "paths": 3, "further_tops_looked_at": 1}}, "forms": [{"form": "A", "Ag": {"neighbours_A": {"Ru": [2.65, 2.66, 2.69, 2.69, 2.72, 2.74, 2.74, 2.76, 2.77, 2.78, 2.78]}, "next_atom_beyond_those_A": 3.7, "Voronoi_volume_A3": 15.6, "from_the_nearest_Ru_site_A": 0.11, "Bader_charge_e": -0.11}, "emptiest_Ru_site_before_it_was_emptied": {"neighbours_A": {"Ru": [2.64, 2.64, 2.64, 2.64, 2.64, 2.64, 2.7, 2.7, 2.7, 2.7, 2.7, 2.7]}, "next_atom_beyond_those_A": 3.78, "Voronoi_volume_A3": 13.5}, "nearest_atom_to_that_site_now_A": 2.54, "Ag_to_that_A": 2.54, "over_the_lowest_form_eV": {"r²SCAN": 0.0}}, {"form": "B", "Ag": {"neighbours_A": {"Ru": [2.67, 2.67, 2.69, 2.69, 2.7, 2.71, 2.73, 2.73, 2.77, 2.78, 2.86]}, "next_atom_beyond_those_A": 3.69, "Voronoi_volume_A3": 15.5, "from_the_nearest_Ru_site_A": 0.09, "Bader_charge_e": -0.12}, "emptiest_Ru_site_before_it_was_emptied": {"neighbours_A": {"Ru": [2.64, 2.64, 2.64, 2.64, 2.64, 2.64, 2.7, 2.7, 2.7, 2.7, 2.7, 2.7]}, "next_atom_beyond_those_A": 3.78, "Voronoi_volume_A3": 13.5}, "nearest_atom_to_that_site_now_A": 2.61, "Ag_to_that_A": 2.61, "over_the_lowest_form_eV": {"r²SCAN": 0.02}}, {"form": "C", "Ag": {"neighbours_A": {"Ru": [2.69, 2.69, 2.7, 2.7, 2.7, 2.7, 2.74, 2.74, 2.74, 2.74, 2.75, 2.75]}, "next_atom_beyond_those_A": 3.77, "Voronoi_volume_A3": 14.2, "from_the_nearest_Ru_site_A": 0.0, "Bader_charge_e": -0.11}, "emptiest_Ru_site_before_it_was_emptied": {"neighbours_A": {"Ru": [2.64, 2.64, 2.64, 2.64, 2.64, 2.64, 2.7, 2.7, 2.7, 2.7, 2.7, 2.7]}, "next_atom_beyond_those_A": 3.78, "Voronoi_volume_A3": 13.5}, "nearest_atom_to_that_site_now_A": 2.61, "Ag_to_that_A": 4.68, "over_the_lowest_form_eV": {"r²SCAN": 0.35}}], "lowest_form_over_the_lowest_state_of_Ag_here_eV": {"r²SCAN": 2.43, "PBEsol": 2.66, "RPBE": 2.27}, "main_hops": [{"hop": 1, "between_forms": ["B", "B"], "atoms_that_move_A": [["Ag", 2.52]], "Ag_at_the_top": {"neighbours_A": {"Ru": [2.46, 2.51, 2.51, 2.6, 2.87, 2.87, 2.88, 2.88]}, "next_atom_beyond_those_A": 3.48, "Voronoi_volume_A3": 17.5, "Bader_charge_e": -0.04}, "top_over_its_two_ends_eV": {"r²SCAN": [1.4, 1.4]}, "top_over_the_lowest_form_eV": {"r²SCAN": 1.42}}, {"hop": 2, "between_forms": ["B", "B"], "atoms_that_move_A": [["Ru", 2.76]], "Ru_at_the_top": {"neighbours_A": {"Ru": [2.35, 2.47, 2.47, 2.79, 2.8, 2.8, 2.8], "Ag": [2.6]}, "next_atom_beyond_those_A": 3.45, "Voronoi_volume_A3": 16.8, "Bader_charge_e": 0.1}, "top_over_its_two_ends_eV": {"r²SCAN": [2.23, 2.23]}, "top_over_the_lowest_form_eV": {"r²SCAN": 2.25}}, {"hop": 3, "between_forms": ["B", "C"], "atoms_that_move_A": [["Ru", 2.63]], "Ru_at_the_top": {"neighbours_A": {"Ru": [2.4, 2.44, 2.44, 2.54, 2.8, 2.8, 2.83, 2.83]}, "next_atom_beyond_those_A": 3.46, "Voronoi_volume_A3": 16.8, "Bader_charge_e": 0.08}, "top_over_its_two_ends_eV": {"r²SCAN": [2.34, 2.01]}, "top_over_the_lowest_form_eV": {"r²SCAN": 2.36}}], "lowest_route_in_any_direction": {"hops_in_a_repeat": 5, "repeat_A": 2.7, "highest_hop": 3, "migration_barrier_eV": {"r²SCAN": 2.36, "PBEsol": 2.45, "RPBE": 2.17}}}, {"defect": "Ag as an interstitial, or on a site beside an interstitial Ru atom", "not_calculated": "The learned potential put this defect's forms, and any routes that it found, over 1 eV above another's."}], "at_the_boundary": [{"defect": "Ag on a site", "searched": {"PET-MAD": {"starts": 29, "forms": 13}, "r²SCAN": {"forms": 1}}, "forms": [{"form": "A", "Ag": {"height_A": 0.8, "neighbours_A": {"Ru": [2.72, 2.75, 2.82, 2.82, 2.84, 2.84, 2.87, 2.87, 2.88, 3.05, 3.05, 3.06, 3.1, 3.32]}, "next_atom_beyond_those_A": 3.51, "Voronoi_volume_A3": 16.7, "from_the_nearest_Ru_site_A": 0.18, "Bader_charge_e": -0.05}, "over_the_lowest_form_eV": {"r²SCAN": 0.0}}], "lowest_form_over_the_lowest_state_of_Ag_here_eV": {"r²SCAN": 0.0, "PBEsol": 0.0, "RPBE": 0.0}}, {"defect": "Ag in place of Ru, with one Ru vacancy", "searched": {"PET-MAD": {"starts": 292, "forms": 262, "paths": 530}, "r²SCAN": {"forms": 19, "paths": 13, "further_tops_looked_at": 7}}, "forms": [{"form": "A", "Ag": {"height_A": 0.63, "neighbours_A": {"Ru": [2.79, 2.79, 2.79, 2.83, 2.83, 2.86, 2.86, 2.9, 2.97, 3.1, 3.17, 3.28]}, "next_atom_beyond_those_A": 3.56, "Voronoi_volume_A3": 18.3, "from_the_nearest_Ru_site_A": 0.48, "Bader_charge_e": -0.05}, "emptiest_Ru_site_before_it_was_emptied": {"height_A": 0.56, "neighbours_A": {"Ru": [2.4, 2.46, 2.55, 2.61, 2.61, 2.64, 2.64, 2.64, 2.83, 3.13, 3.13]}, "next_atom_beyond_those_A": 3.53, "Voronoi_volume_A3": 13.9}, "nearest_atom_to_that_site_now_A": 2.02, "Ag_to_that_A": 2.02, "over_the_lowest_form_eV": {"r²SCAN": 0.0}}, {"form": "B", "Ag": {"height_A": 0.71, "neighbours_A": {"Ru": [2.62, 2.7, 2.7, 2.77, 2.8, 2.81, 2.94, 2.97, 2.97, 3.04, 3.07]}, "next_atom_beyond_those_A": 3.43, "Voronoi_volume_A3": 17.6, "from_the_nearest_Ru_site_A": 0.31, "Bader_charge_e": -0.08}, "emptiest_Ru_site_before_it_was_emptied": {"height_A": 0.67, "neighbours_A": {"Ru": [2.6, 2.61, 2.61, 2.64, 2.64, 2.66, 2.66, 2.68, 2.69, 2.69, 2.78]}, "next_atom_beyond_those_A": 3.67, "Voronoi_volume_A3": 13.8}, "nearest_atom_to_that_site_now_A": 2.33, "Ag_to_that_A": 2.33, "over_the_lowest_form_eV": {"r²SCAN": 1.16}}, {"form": "C", "Ag": {"height_A": 1.85, "neighbours_A": {"Ru": [2.57, 2.63, 2.65, 2.66, 2.69, 2.74, 2.77, 2.79, 2.81, 2.88]}, "next_atom_beyond_those_A": 3.63, "Voronoi_volume_A3": 16.1, "from_the_nearest_Ru_site_A": 0.16, "Bader_charge_e": -0.12}, "emptiest_Ru_site_before_it_was_emptied": {"height_A": 0.56, "neighbours_A": {"Ru": [2.4, 2.46, 2.55, 2.61, 2.61, 2.64, 2.64, 2.64, 2.83, 3.13, 3.13]}, "next_atom_beyond_those_A": 3.53, "Voronoi_volume_A3": 13.9}, "nearest_atom_to_that_site_now_A": 2.17, "Ag_to_that_A": 2.45, "over_the_lowest_form_eV": {"r²SCAN": 1.17}}, {"form": "D", "Ag": {"height_A": 0.63, "neighbours_A": {"Ru": [2.64, 2.65, 2.67, 2.68, 2.73, 2.74, 2.77, 2.77, 2.8, 2.82, 2.85]}, "next_atom_beyond_those_A": 3.62, "Voronoi_volume_A3": 15.0, "from_the_nearest_Ru_site_A": 0.14, "Bader_charge_e": -0.16, "moment_muB": 0.01}, "emptiest_Ru_site_before_it_was_emptied": {"height_A": 0.56, "neighbours_A": {"Ru": [2.4, 2.46, 2.55, 2.61, 2.61, 2.64, 2.64, 2.64, 2.83, 3.13, 3.13]}, "next_atom_beyond_those_A": 3.53, "Voronoi_volume_A3": 13.9}, "nearest_atom_to_that_site_now_A": 2.08, "Ag_to_that_A": 4.34, "over_the_lowest_form_eV": {"r²SCAN": 1.3}}, {"form": "E", "Ag": {"height_A": 0.63, "neighbours_A": {"Ru": [2.63, 2.64, 2.67, 2.67, 2.7, 2.76, 2.76, 2.84, 2.92, 2.92]}, "next_atom_beyond_those_A": 3.61, "Voronoi_volume_A3": 17.0, "from_the_nearest_Ru_site_A": 0.21, "Bader_charge_e": -0.13}, "emptiest_Ru_site_before_it_was_emptied": {"height_A": 0.87, "neighbours_A": {"Ru": [2.46, 2.61, 2.61, 2.7, 2.7, 2.81, 2.82, 2.83, 2.84, 2.92, 2.92, 3.11]}, "next_atom_beyond_those_A": 3.49, "Voronoi_volume_A3": 14.9}, "nearest_atom_to_that_site_now_A": 2.32, "Ag_to_that_A": 2.41, "over_the_lowest_form_eV": {"r²SCAN": 1.35}}, {"form": "F", "Ag": {"height_A": 0.62, "neighbours_A": {"Ru": [2.46, 2.53, 2.59, 2.61, 2.62, 2.65, 2.65, 2.66, 2.78]}, "next_atom_beyond_those_A": 3.23, "Voronoi_volume_A3": 14.3, "from_the_nearest_Ru_site_A": 0.08, "Bader_charge_e": -0.16}, "emptiest_Ru_site_before_it_was_emptied": {"height_A": 0.56, "neighbours_A": {"Ru": [2.4, 2.46, 2.55, 2.61, 2.61, 2.64, 2.64, 2.64, 2.83, 3.13, 3.13]}, "next_atom_beyond_those_A": 3.53, "Voronoi_volume_A3": 13.9}, "nearest_atom_to_that_site_now_A": 2.17, "Ag_to_that_A": 4.26, "over_the_lowest_form_eV": {"r²SCAN": 1.36}}, {"form": "G", "Ag": {"height_A": 0.6, "neighbours_A": {"Ru": [2.46, 2.56, 2.61, 2.64, 2.64, 2.67, 2.68, 2.68, 2.89, 3.16, 3.16]}, "next_atom_beyond_those_A": 3.48, "Voronoi_volume_A3": 14.7, "from_the_nearest_Ru_site_A": 0.04, "Bader_charge_e": -0.14}, "emptiest_Ru_site_before_it_was_emptied": {"height_A": 0.56, "neighbours_A": {"Ru": [2.4, 2.46, 2.55, 2.61, 2.61, 2.64, 2.64, 2.64, 2.83, 3.13, 3.13]}, "next_atom_beyond_those_A": 3.53, "Voronoi_volume_A3": 13.9}, "nearest_atom_to_that_site_now_A": 2.18, "Ag_to_that_A": 5.0, "over_the_lowest_form_eV": {"r²SCAN": 1.41}}, {"form": "H", "Ag": {"height_A": 0.62, "neighbours_A": {"Ru": [2.48, 2.56, 2.63, 2.63, 2.63, 2.65, 2.66, 2.66, 2.77]}, "next_atom_beyond_those_A": 3.25, "Voronoi_volume_A3": 14.6, "from_the_nearest_Ru_site_A": 0.14, "Bader_charge_e": -0.15}, "emptiest_Ru_site_before_it_was_emptied": {"height_A": 0.87, "neighbours_A": {"Ru": [2.46, 2.61, 2.61, 2.7, 2.7, 2.81, 2.82, 2.83, 2.84, 2.92, 2.92, 3.11]}, "next_atom_beyond_those_A": 3.49, "Voronoi_volume_A3": 14.9}, "nearest_atom_to_that_site_now_A": 2.32, "Ag_to_that_A": 4.98, "over_the_lowest_form_eV": {"r²SCAN": 1.78}}, {"form": "I", "Ag": {"height_A": 0.63, "neighbours_A": {"Ru": [2.65, 2.68, 2.71, 2.71, 2.71, 2.71, 2.73, 2.78, 2.78, 2.8, 2.85]}, "next_atom_beyond_those_A": 3.66, "Voronoi_volume_A3": 15.0, "from_the_nearest_Ru_site_A": 0.08, "Bader_charge_e": -0.15}, "emptiest_Ru_site_before_it_was_emptied": {"height_A": 1.96, "neighbours_A": {"Ru": [2.6, 2.61, 2.61, 2.63, 2.63, 2.66, 2.66, 2.66, 2.66, 2.68, 2.81]}, "next_atom_beyond_those_A": 3.68, "Voronoi_volume_A3": 13.8}, "nearest_atom_to_that_site_now_A": 2.2, "Ag_to_that_A": 4.59, "over_the_lowest_form_eV": {"r²SCAN": 2.11}}], "lowest_form_over_the_lowest_state_of_Ag_here_eV": {"r²SCAN": 0.96, "PBEsol": 1.03, "RPBE": 0.88}, "main_hops": [{"hop": 1, "between_forms": ["B", "E"], "atoms_that_move_A": [["Ag", 2.13]], "Ag_at_the_top": {"height_A": 0.6, "neighbours_A": {"Ru": [2.54, 2.58, 2.6, 2.65, 2.89, 2.94, 3.12, 3.13, 3.19]}, "next_atom_beyond_those_A": 3.21, "Voronoi_volume_A3": 18.6, "Bader_charge_e": -0.04}, "top_over_its_two_ends_eV": {"r²SCAN": [0.57, 0.38]}, "top_over_the_lowest_form_eV": {"r²SCAN": 1.73}}, {"hop": 2, "between_forms": ["I", "D"], "atoms_that_move_A": [["Ru", 2.16]], "Ru_at_the_top": {"height_A": 1.16, "neighbours_A": {"Ru": [2.39, 2.47, 2.49, 2.57, 2.66, 2.67]}, "next_atom_beyond_those_A": 3.01, "Voronoi_volume_A3": 15.9, "Bader_charge_e": 0.04}, "top_over_its_two_ends_eV": {"r²SCAN": [0.19, 1.0]}, "top_over_the_lowest_form_eV": {"r²SCAN": 2.3}}, {"hop": 3, "between_forms": ["C", "F"], "atoms_that_move_A": [["Ru", 2.49], ["Ag", 2.41]], "Ag_at_the_top": {"height_A": 0.73, "neighbours_A": {"Ru": [2.51, 2.53, 2.55, 2.59, 2.65, 2.72, 2.72, 2.85, 2.85]}, "next_atom_beyond_those_A": 3.14, "Voronoi_volume_A3": 15.1, "Bader_charge_e": -0.15}, "top_over_its_two_ends_eV": {"r²SCAN": [1.15, 0.95]}, "top_over_the_lowest_form_eV": {"r²SCAN": 2.32}}, {"hop": 4, "between_forms": ["H", "G"], "atoms_that_move_A": [["Ru", 2.67]], "Ru_at_the_top": {"height_A": 0.47, "neighbours_A": {"Ru": [2.4, 2.46, 2.47, 2.47, 2.66, 2.66, 2.77, 2.95, 2.96]}, "next_atom_beyond_those_A": 3.19, "Voronoi_volume_A3": 15.9, "Bader_charge_e": 0.0}, "top_over_its_two_ends_eV": {"r²SCAN": [0.94, 1.31]}, "top_over_the_lowest_form_eV": {"r²SCAN": 2.72}}], "lowest_route_along_[0001]": {"hops_in_a_repeat": 10, "repeat_A": {"[0001]": 4.26, "[5-720]": 0.0}, "highest_hop": 2, "migration_barrier_eV": {"r²SCAN": 2.3, "PBEsol": 2.32, "RPBE": 2.18}}, "lowest_route_along_[5-720]": {"hops_in_a_repeat": 34, "repeat_A": {"[0001]": 0.0, "[5-720]": 9.75}, "highest_hop": 4, "migration_barrier_eV": {"r²SCAN": 2.72, "PBEsol": 2.71, "RPBE": 2.58}}}, {"defect": "Ag as an interstitial, or on a site beside an interstitial Ru atom", "searched": {"PET-MAD": {"starts": 176, "forms": 68, "paths": 607}, "r²SCAN": {"forms": 17, "paths": 14, "further_tops_looked_at": 5}}, "forms": [{"form": "A", "Ag": {"height_A": 1.9, "neighbours_A": {"Ru": [2.6, 2.7, 2.75, 2.76, 2.86, 2.86, 2.88, 3.04, 3.08, 3.08, 3.17, 3.17, 3.24, 3.26]}, "next_atom_beyond_those_A": 3.53, "Voronoi_volume_A3": 17.1, "from_the_nearest_Ru_site_A": 0.39, "Bader_charge_e": -0.01}, "Ru_atom_farthest_off_a_site": {"height_A": 1.65, "neighbours_A": {"Ru": [2.34, 2.42, 2.44, 2.46, 2.56, 2.61]}, "next_atom_beyond_those_A": 2.93, "Voronoi_volume_A3": 14.3, "from_the_nearest_Ru_site_A": 1.28}, "Ag_to_that_A": 3.08, "host_atoms_well_off_their_sites": 4, "over_the_lowest_form_eV": {"r²SCAN": 0.0}}, {"form": "B", "Ag": {"height_A": 1.98, "neighbours_A": {"Ru": [2.58, 2.59, 2.6, 2.6, 2.61, 2.71, 2.72, 2.74, 2.75, 2.81]}, "next_atom_beyond_those_A": 3.56, "Voronoi_volume_A3": 15.0, "from_the_nearest_Ru_site_A": 0.19, "Bader_charge_e": -0.14}, "Ru_atom_farthest_off_a_site": {"height_A": 1.75, "neighbours_A": {"Ru": [2.33, 2.41, 2.43, 2.49, 2.7, 2.92], "Ag": [2.58]}, "next_atom_beyond_those_A": 3.02, "Voronoi_volume_A3": 14.6, "from_the_nearest_Ru_site_A": 1.31}, "Ag_to_that_A": 2.58, "host_atoms_well_off_their_sites": 4, "over_the_lowest_form_eV": {"r²SCAN": 0.6}}, {"form": "C", "Ag": {"height_A": 2.08, "neighbours_A": {"Ru": [2.62, 2.63, 2.64, 2.67, 2.69, 2.83, 2.86, 2.97, 3.01, 3.04, 3.06, 3.19]}, "next_atom_beyond_those_A": 3.61, "Voronoi_volume_A3": 16.3, "from_the_nearest_Ru_site_A": 0.28, "Bader_charge_e": -0.08}, "Ru_atom_farthest_off_a_site": {"height_A": 0.41, "neighbours_A": {"Ru": [2.13, 2.44, 2.53, 2.55, 2.58, 2.6, 2.62, 2.63, 2.64]}, "next_atom_beyond_those_A": 3.33, "Voronoi_volume_A3": 12.8, "from_the_nearest_Ru_site_A": 1.45}, "Ag_to_that_A": 3.65, "host_atoms_well_off_their_sites": 2, "over_the_lowest_form_eV": {"r²SCAN": 0.7}}, {"form": "D", "Ag": {"height_A": 1.68, "neighbours_A": {"Ru": [2.3, 2.46, 2.54, 2.58, 2.61, 2.61, 2.65, 2.74]}, "next_atom_beyond_those_A": 3.03, "Voronoi_volume_A3": 14.1, "from_the_nearest_Ru_site_A": 0.71, "Bader_charge_e": -0.13}, "Ru_atom_farthest_off_a_site": {"height_A": 0.53, "neighbours_A": {"Ag": [2.3], "Ru": [2.37, 2.43, 2.49, 2.52, 2.57, 2.64, 2.68, 2.69]}, "next_atom_beyond_those_A": 3.25, "Voronoi_volume_A3": 12.7, "from_the_nearest_Ru_site_A": 1.6}, "Ag_to_that_A": 2.3, "host_atoms_well_off_their_sites": 2, "over_the_lowest_form_eV": {"r²SCAN": 1.49}}, {"form": "E", "Ag": {"height_A": 0.57, "neighbours_A": {"Ru": [2.3, 2.41, 2.48, 2.59, 2.6, 2.6, 2.6, 2.61, 2.71]}, "next_atom_beyond_those_A": 3.32, "Voronoi_volume_A3": 13.0, "from_the_nearest_Ru_site_A": 1.63, "Bader_charge_e": -0.2, "moment_muB": 0.02}, "over_the_lowest_form_eV": {"r²SCAN": 1.66}}], "lowest_form_over_the_lowest_state_of_Ag_here_eV": {"r²SCAN": 2.07, "PBEsol": 2.32, "RPBE": 1.97}, "main_hops": [{"hop": 1, "between_forms": ["C", "D"], "atoms_that_move_A": [["Ru", 2.32], ["Ag", 2.08]], "Ag_at_the_top": {"height_A": 1.73, "neighbours_A": {"Ru": [2.33, 2.45, 2.48, 2.55, 2.59, 2.65, 2.74]}, "next_atom_beyond_those_A": 3.0, "Voronoi_volume_A3": 14.4, "Bader_charge_e": -0.12}, "top_over_its_two_ends_eV": {"r²SCAN": [0.94, 0.15]}, "top_over_the_lowest_form_eV": {"r²SCAN": 1.64}}, {"hop": 2, "between_forms": ["E", "B"], "atoms_that_move_A": [["Ru", 2.19], ["Ag", 2.13], ["Ru", 1.47], ["Ru", 1.23], ["Ru", 1.17]], "Ag_at_the_top": {"height_A": 1.11, "neighbours_A": {"Ru": [2.37, 2.51, 2.54, 2.55, 2.57, 2.61, 2.74, 2.75, 2.86, 2.86, 3.08]}, "next_atom_beyond_those_A": 3.45, "Voronoi_volume_A3": 13.7, "Bader_charge_e": -0.17}, "top_over_its_two_ends_eV": {"r²SCAN": [0.48, 1.54]}, "top_over_the_lowest_form_eV": {"r²SCAN": 2.14}}], "lowest_route_along_[0001]": {"hops_in_a_repeat": 4, "repeat_A": {"[0001]": 4.26, "[5-720]": 0.0}, "highest_hop": 1, "migration_barrier_eV": {"r²SCAN": 1.64, "PBEsol": 1.47, "RPBE": 1.55}}, "lowest_route_along_[5-720]": {"hops_in_a_repeat": 20, "repeat_A": {"[0001]": 0.0, "[5-720]": 9.75}, "highest_hop": 2, "migration_barrier_eV": {"r²SCAN": 2.14, "PBEsol": 2.0, "RPBE": 2.02}}}], "result": {"in the perfect crystal": {"carried_in_r²SCAN_by": "Ag in place of Ru, with one Ru vacancy", "activation_energy_eV": {"r²SCAN": 4.79, "PBEsol": 5.11, "RPBE": 4.45}}, "along [0001]": {"carried_in_r²SCAN_by": "Ag in place of Ru, with one Ru vacancy", "activation_energy_eV": {"r²SCAN": 3.25, "PBEsol": 3.35, "RPBE": 3.06}}, "along [5-720]": {"carried_in_r²SCAN_by": "Ag in place of Ru, with one Ru vacancy", "activation_energy_eV": {"r²SCAN": 3.67, "PBEsol": 3.75, "RPBE": 3.45}}, "segregation_energy_eV_negative_if_bound": {"r²SCAN": -1.22, "PBEsol": -1.13, "RPBE": -1.17}, "easiest_top_over_the_lowest_state_in_the_perfect_crystal_eV": {"r²SCAN": 2.03, "PBEsol": 2.22, "RPBE": 1.89}, "easiest_direction_less_the_perfect_crystal_eV": {"r²SCAN": -1.54, "PBEsol": -1.76, "RPBE": -1.39}, "agreement": "The methods agree on the sign. In r²SCAN, PBEsol and RPBE the activation energy is lower along the boundary. They span 0.37 eV, or 21% of the largest.", "with_the_segregation_energy_counted": {"about": "That difference plus the segregation energy is the change in the activation energy of the flux of Ag, while it's dilute and in equilibrium with the perfect crystal. A strongly bound one soon fills its sites, and then gains less.", "easiest_direction_less_the_perfect_crystal_eV": {"r²SCAN": -2.76, "PBEsol": -2.89, "RPBE": -2.56}, "agreement": "The methods agree on the sign. In r²SCAN, PBEsol and RPBE that flux has a lower activation energy along the boundary. They span 0.33 eV, or 11% of the largest."}, "log10_rates": {"about": "The common logarithm of (kT/h) exp(−E/kT), per second, with that activation energy as E. The prefactor is assumed, and entropies and correlation are left out, so it may be off by a few powers of ten.", "at_100_C": {"easiest direction": {"r²SCAN": -31.0, "PBEsol": -32.4, "RPBE": -28.4, "spread": 4.0}, "perfect crystal": {"r²SCAN": -51.8, "PBEsol": -56.1, "RPBE": -47.2, "spread": 8.9}}, "at_400_C": {"easiest direction": {"r²SCAN": -11.2, "PBEsol": -11.9, "RPBE": -9.8, "spread": 2.1}, "perfect crystal": {"r²SCAN": -22.7, "PBEsol": -25.1, "RPBE": -20.2, "spread": 4.9}}}}, "structures": {"of": "Ag in place of Ru, with one Ru vacancy, at the boundary, relaxed in r²SCAN", "cell_A": [[8.5247, 0.0, 0.0], [4.2623, 9.7498, 0.0], [0.0, 0.0, 23.9904]], "boundary_at_z_A": 12.0, "symbols": "Ru Ru Ru Ru Ru Ru Ru Ru Ru Ru Ru Ru Ru Ru Ru Ru Ru Ru Ru Ru Ru Ru Ru Ru Ru Ru Ru Ru Ru Ru Ru Ru Ru Ru Ru Ru Ru Ru Ru Ru Ru Ru Ru Ru Ru Ru Ru Ru Ru Ru Ru Ru Ru Ru Ru Ru Ru Ru Ru Ru Ru Ru Ru Ru Ru Ru Ru Ru Ru Ru Ru Ru Ru Ru Ru Ru Ru Ru Ru Ru Ru Ru Ru Ru Ru Ru Ru Ru Ru Ru Ru Ru Ru Ru Ru Ru Ru Ru Ru Ru Ru Ru Ru Ru Ru Ru Ru Ru Ru Ru Ru Ru Ru Ru Ru Ru Ru Ru Ru Ru Ru Ru Ru Ru Ru Ru Ru Ru Ru Ru Ru Ru Ru Ru Ru Ru Ru Ru Ru Ru Ru Ru Ag", "lowest_form_A": [[3.2, 2.25, 0.56], [1.07, 8.08, 0.67], [3.2, 9.56, 0.87], [1.07, 5.43, 0.98], [3.2, 6.9, 1.82], [1.07, 2.8, 1.96], [1.07, 7.67, 22.03], [3.2, 2.03, 22.17], [1.07, 0.56, 23.01], [3.2, 4.69, 23.12], [1.07, 3.2, 23.32], [3.2, 7.13, 23.43], [7.46, 2.25, 0.56], [5.33, 8.08, 0.67], [7.46, 9.56, 0.87], [5.33, 5.43, 0.98], [7.46, 6.9, 1.82], [5.33, 2.8, 1.96], [5.33, 7.67, 22.03], [7.46, 2.03, 22.17], [5.33, 0.56, 23.01], [7.46, 4.69, 23.12], [5.33, 3.2, 23.32], [7.46, 7.13, 23.43], [3.2, 4.31, 2.22], [1.07, 0.19, 2.49], [3.2, 1.64, 3.05], [1.07, 7.28, 3.24], [3.2, 8.79, 3.58], [1.07, 4.68, 3.75], [3.2, 6.15, 4.33], [1.07, 2.04, 4.54], [3.19, 3.55, 4.88], [1.07, 9.18, 5.09], [3.2, 0.91, 5.63], [1.07, 6.54, 5.85], [3.2, 8.06, 6.19], [1.07, 3.93, 6.42], [3.2, 5.42, 6.93], [1.07, 1.32, 7.16], [3.2, 2.8, 7.47], [1.07, 8.47, 7.68], [3.2, 0.19, 8.28], [1.07, 5.81, 8.42], [3.2, 7.32, 8.77], [1.07, 3.19, 8.98], [3.22, 4.67, 9.53], [1.07, 0.55, 9.85], [3.18, 2.08, 10.1], [1.07, 7.7, 10.18], [3.19, 9.19, 11.02], [3.22, 6.53, 11.33], [1.07, 7.51, 12.53], [3.2, 1.69, 12.61], [1.07, 0.21, 12.79], [3.3, 4.33, 13.02], [1.07, 2.86, 13.65], [3.19, 6.95, 13.95], [1.07, 5.44, 14.23], [3.2, 9.56, 14.46], [1.07, 8.11, 15.03], [3.2, 2.45, 15.2], [1.07, 0.97, 15.51], [3.2, 5.06, 15.74], [1.07, 3.57, 16.23], [3.2, 7.7, 16.51], [1.07, 6.19, 16.84], [3.19, 0.56, 17.05], [1.07, 8.82, 17.61], [3.19, 3.19, 17.79], [1.07, 1.68, 18.15], [3.2, 5.8, 18.36], [1.07, 4.32, 18.89], [3.2, 8.43, 19.12], [1.07, 6.93, 19.45], [3.2, 1.28, 19.66], [1.07, 9.56, 20.24], [3.2, 3.92, 20.4], [1.07, 2.41, 20.74], [3.2, 6.51, 20.95], [1.07, 5.06, 21.5], [3.2, 9.19, 21.77], [7.46, 4.31, 2.22], [5.33, 0.19, 2.49], [7.46, 1.64, 3.05], [5.33, 7.28, 3.24], [7.46, 8.79, 3.58], [5.33, 4.68, 3.75], [7.46, 6.15, 4.33], [5.33, 2.04, 4.54], [7.46, 3.55, 4.88], [5.33, 9.18, 5.08], [7.46, 0.92, 5.63], [5.33, 6.55, 5.83], [7.45, 8.06, 6.2], [5.33, 3.94, 6.38], [7.46, 5.42, 6.93], [5.33, 1.31, 7.15], [7.45, 2.8, 7.47], [5.33, 8.49, 7.72], [7.46, 0.19, 8.28], [5.33, 5.81, 8.41], [7.46, 7.32, 8.77], [5.33, 3.22, 8.97], [7.44, 4.67, 9.53], [5.33, 0.56, 9.8], [7.48, 2.08, 10.1], [5.33, 7.68, 10.18], [7.47, 9.18, 11.02], [5.33, 5.07, 11.17], [7.44, 6.53, 11.33], [5.33, 2.61, 11.43], [5.33, 7.48, 12.56], [7.47, 1.69, 12.61], [5.33, 0.22, 12.85], [7.36, 4.33, 13.01], [5.33, 2.83, 13.82], [7.47, 6.95, 13.95], [5.33, 5.45, 14.25], [7.46, 9.56, 14.46], [5.33, 8.12, 15.02], [7.46, 2.45, 15.2], [5.33, 0.96, 15.56], [7.46, 5.06, 15.74], [5.33, 3.59, 16.3], [7.46, 7.7, 16.51], [5.33, 6.2, 16.85], [7.47, 0.56, 17.05], [5.33, 8.83, 17.61], [7.47, 3.19, 17.79], [5.33, 1.68, 18.16], [7.46, 5.8, 18.36], [5.33, 4.32, 18.9], [7.46, 8.43, 19.12], [5.33, 6.93, 19.46], [7.46, 1.28, 19.66], [5.33, 9.56, 20.24], [7.46, 3.92, 20.4], [5.33, 2.41, 20.75], [7.46, 6.51, 20.95], [5.33, 5.06, 21.5], [7.46, 9.19, 21.77], [1.07, 4.64, 11.36]], "top_of_the_easiest_route_A": [[3.2, 2.25, 0.56], [1.07, 8.08, 0.67], [3.2, 9.56, 0.87], [1.07, 5.43, 0.98], [3.2, 6.9, 1.82], [1.07, 2.8, 1.96], [1.07, 7.67, 22.03], [3.2, 2.03, 22.17], [1.07, 0.56, 23.01], [3.2, 4.69, 23.12], [1.07, 3.2, 23.32], [3.2, 7.13, 23.43], [7.46, 2.25, 0.56], [5.33, 8.08, 0.67], [7.46, 9.56, 0.87], [5.33, 5.43, 0.98], [7.46, 6.9, 1.82], [5.33, 2.8, 1.96], [5.33, 7.67, 22.03], [7.46, 2.03, 22.17], [5.33, 0.56, 23.01], [7.46, 4.69, 23.12], [5.33, 3.2, 23.32], [7.46, 7.13, 23.43], [3.19, 4.31, 2.23], [1.06, 0.19, 2.49], [3.19, 1.64, 3.05], [1.06, 7.28, 3.25], [3.19, 8.79, 3.58], [1.06, 4.68, 3.76], [3.19, 6.15, 4.33], [1.06, 2.05, 4.55], [3.19, 3.54, 4.91], [1.07, 9.18, 5.09], [3.19, 0.92, 5.63], [1.05, 6.55, 5.84], [3.2, 8.06, 6.22], [1.05, 3.93, 6.4], [3.19, 5.41, 6.94], [1.07, 1.31, 7.17], [3.18, 2.82, 7.52], [1.06, 8.46, 7.68], [3.19, 0.18, 8.27], [1.06, 5.8, 8.44], [3.19, 7.3, 8.76], [0.94, 3.24, 8.97], [3.16, 4.56, 9.48], [1.06, 0.55, 9.8], [1.02, 7.7, 10.19], [3.21, 9.25, 10.96], [1.03, 4.69, 11.38], [2.32, 2.42, 10.84], [1.03, 7.5, 12.56], [3.25, 1.53, 12.85], [1.04, 0.18, 12.82], [3.25, 4.23, 13.07], [1.05, 2.89, 13.53], [3.21, 6.95, 13.96], [1.07, 5.43, 14.17], [3.21, 9.56, 14.47], [1.09, 8.1, 15.04], [3.2, 2.49, 15.18], [1.08, 0.96, 15.51], [3.21, 5.06, 15.73], [1.07, 3.58, 16.22], [3.21, 7.71, 16.5], [1.08, 6.19, 16.85], [3.21, 0.56, 17.06], [1.08, 8.83, 17.6], [3.2, 3.19, 17.79], [1.08, 1.69, 18.14], [3.21, 5.8, 18.37], [1.08, 4.32, 18.88], [3.2, 8.44, 19.12], [1.07, 6.93, 19.45], [3.2, 1.29, 19.66], [1.07, 9.56, 20.24], [3.2, 3.92, 20.39], [1.07, 2.42, 20.74], [3.2, 6.52, 20.94], [1.07, 5.06, 21.5], [3.2, 9.19, 21.77], [7.46, 4.31, 2.22], [5.32, 0.19, 2.49], [7.46, 1.63, 3.05], [5.32, 7.28, 3.25], [7.46, 8.79, 3.59], [5.32, 4.68, 3.76], [7.46, 6.15, 4.34], [5.32, 2.05, 4.54], [7.45, 3.55, 4.88], [5.32, 9.18, 5.09], [7.46, 0.92, 5.63], [5.32, 6.55, 5.84], [7.45, 8.08, 6.22], [5.32, 3.94, 6.39], [7.44, 5.41, 6.93], [5.3, 1.3, 7.16], [7.43, 2.8, 7.44], [5.32, 8.47, 7.71], [7.46, 0.18, 8.27], [5.31, 5.8, 8.46], [7.46, 7.32, 8.76], [5.38, 3.23, 8.98], [7.45, 4.66, 9.54], [5.35, 0.52, 9.76], [7.42, 2.07, 10.14], [5.39, 7.68, 10.19], [7.47, 9.16, 11.0], [5.44, 4.92, 11.2], [7.49, 6.52, 11.34], [4.86, 2.44, 11.28], [5.4, 7.48, 12.56], [7.47, 1.72, 12.52], [5.4, 0.21, 12.82], [7.46, 4.35, 13.01], [5.41, 2.85, 13.7], [7.47, 6.97, 13.97], [5.34, 5.44, 14.22], [7.47, 9.49, 14.54], [5.33, 8.11, 15.03], [7.49, 2.46, 15.15], [5.36, 0.97, 15.53], [7.48, 5.07, 15.72], [5.34, 3.58, 16.27], [7.47, 7.69, 16.54], [5.34, 6.18, 16.85], [7.48, 0.57, 17.05], [5.34, 8.83, 17.6], [7.48, 3.19, 17.77], [5.34, 1.69, 18.15], [7.47, 5.8, 18.36], [5.34, 4.32, 18.89], [7.47, 8.44, 19.12], [5.34, 6.93, 19.45], [7.47, 1.28, 19.65], [5.34, 9.56, 20.24], [7.47, 3.92, 20.39], [5.33, 2.42, 20.74], [7.46, 6.52, 20.94], [5.33, 5.06, 21.5], [7.46, 9.19, 21.77], [3.18, 6.43, 11.36]]}, "notes_on_the_results": {"doubts": ["For Ag as an interstitial, or on a site beside an interstitial Ru atom, at the boundary: its highest hop along [5-720] moves 5 atoms at once, by 8.2 Å in all, in a cell only 8.5 Å wide, so its barrier may depend on that width."]}, "run_times": ["search for forms and paths on the learned potential PET-MAD, 21 runs (95 to 145 atoms): 2 to 2,377 s each on 8 vCPUs (AMD EPYC, AMD EPYC 9755, Intel Xeon).", "search for forms and paths on the learned potential PET-MAD, 3 runs (143 to 145 atoms): 56 to 3,069 s each on 16 vCPUs (AMD EPYC, AMD EPYC 9755, Intel Xeon).", "force constants on the learned potential PET-MAD, from which DFT's optimiser starts, 19 runs (143 to 145 atoms): 41 to 272 s each on 8 vCPUs (AMD EPYC, AMD EPYC 9755, Intel Xeon).", "r²SCAN relaxations of forms, paths and saddles in the DFT code, 22 runs (143 to 145 atoms): 13 to 231 s each on one H100.", "r²SCAN single point, with a search for lower electronic states, in the DFT code, 21 runs (143 to 145 atoms): 50 to 85 s each on one H100.", "PBEsol stresses of the perfect crystal, for its lattice, in the DFT code (2 atoms): 13 s on 16 vCPUs (AMD EPYC).", "PBEsol single point, with a search for lower electronic states, in the DFT code, 7 runs (143 to 145 atoms): 23 to 36 s each on one H100.", "RPBE stresses of the perfect crystal, for its lattice, in the DFT code (2 atoms): 13 s on 16 vCPUs (AMD EPYC).", "RPBE single point, with a search for lower electronic states, in the DFT code, 7 runs (143 to 145 atoms): 25 to 36 s each on one H100.", "r²SCAN single point, with a search for lower electronic states, in the DFT code (144 atoms): 60 s on one H200.", "PBEsol single point, with a search for lower electronic states, in the DFT code (144 atoms): 22 s on one H200.", "RPBE single point, with a search for lower electronic states, in the DFT code (144 atoms): 25 s on one H200.", "r²SCAN relaxations of forms, paths and saddles in the DFT code, 7 runs (95 to 96 atoms): 186 to 672 s each on 8 vCPUs (AMD EPYC 9755).", "r²SCAN single point, with a search for lower electronic states, in the DFT code, 8 runs (95 to 96 atoms): 676 to 1,544 s each on 8 vCPUs (AMD EPYC, AMD EPYC 9755, Intel Xeon).", "PBEsol single point, with a search for lower electronic states, in the DFT code, 5 runs (95 to 96 atoms): 238 to 544 s each on 8 vCPUs (AMD EPYC, AMD EPYC 9755).", "RPBE single point, with a search for lower electronic states, in the DFT code, 5 runs (95 to 96 atoms): 251 to 894 s each on 8 vCPUs (AMD EPYC, AMD EPYC 9755, Intel Xeon)."]}